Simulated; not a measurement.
{"formula": "Sr4SnSe5", "space_group": "I4", "property": "Seebeck coefficient against doping and temperature", "of": {"carriers": "electrons"}, "method": {"name": "Boltzmann equation at a constant relaxation time, on HSE06's bands with spin–orbit coupling, as our own script fitted them to its levels and r²SCAN's", "program": "The DFT code and BoltzTraP2 26.3.1", "known_error": "In our only tests with gaps over 1 eV in r²SCAN, on three oxides and TiCoSb, whose gaps reach 2.2 eV, it fell short of all 14 measured coefficients, typically by a third."}, "notes": ["BoltzTraP2 interpolated the bands from 661 k-points that symmetry leaves distinct, and misses further points near the edges by about 1 meV.", "Each mass is that of one parabolic band with as many electrons and the same conductivity or Seebeck coefficient.", "While one sign of carrier conducts, the coefficient depends on how the relaxation time changes with energy, and not on its length. The second set of values has scattering in proportion to the density of states, which in doped crystals missed measurements by more, nearly always falling short, and sometimes had the wrong sign.", "The highest power factor is sought among the dopings of 10¹⁷ to 10²¹ per cm³ that give the coefficient the carriers' own sign, and leave the Fermi level within 0.5 eV of the gap.", "Doping only moves the Fermi level in the static crystal's bands, which is crude at 10²¹ per cm³. Phonon drag and polarons are left out, and whether the crystal can be so doped or so heated isn't calculated.", "The remaining notes are on the crystal's structure and ground state.", "The gap in r²SCAN+rVV10 is typically 20 to 30% too narrow, by our tests."], "caution": "Some of these results are doubtful; see the notes after them.", "structure": {"cell": {"a": 9.817, "c": 6.231}, "sites": [["Sr", "8c", 0.1011, 0.2995, 0], ["Sn", "2a", 0, 0, 0.4824], ["Se", "2a", 0, 0, 0.0397], ["Se", "8c", 0.0993, 0.2984, 0.4988]], "relaxed_in": "r²SCAN+rVV10", "starting_structure": "a calculated one from the Alexandria database"}, "values": {"net_doping_per_cm3": [1e+18, 1e+19, 1e+20, 1e+21], "seebeck_coefficient_microvolt_per_K": {"300 K": [-622, -424, -222, -34], "600 K": [-664, -466, -266, -68], "900 K": [-690, -492, -293, -92]}, "seebeck_coefficient_with_scattering_by_density_of_states_microvolt_per_K": {"300 K": [-642, -444, -242, -33], "600 K": [-675, -476, -275, -64], "900 K": [-693, -495, -295, -84]}, "seebeck_coefficient_by_axis_microvolt_per_K": {"a": {"300 K": [-757, -558, -356, -88], "600 K": [-782, -584, -380, -132], "900 K": [-789, -590, -388, -156]}, "c": {"300 K": [-620, -421, -220, -28], "600 K": [-658, -460, -260, -58], "900 K": [-682, -483, -284, -81]}}, "conductivity_over_relaxation_time_1e18_per_ohm_m_s": {"300 K": [0.094, 0.94, 9.3, 83], "600 K": [0.09, 0.9, 8.9, 81], "900 K": [0.085, 0.85, 8.5, 77]}, "conductivity_over_relaxation_time_by_axis_1e18_per_ohm_m_s": {"a": {"300 K": [0.0023, 0.024, 0.27, 13], "600 K": [0.0064, 0.064, 0.7, 16], "900 K": [0.01, 0.1, 1.1, 17]}, "c": {"300 K": [0.28, 2.8, 27, 220], "600 K": [0.26, 2.6, 25, 210], "900 K": [0.24, 2.4, 23, 200]}}, "fermi_level_above_the_conduction_band_bottom_eV": {"300 K": [-0.14, -0.08, -0.01, 0.15], "600 K": [-0.31, -0.19, -0.06, 0.15], "900 K": [-0.49, -0.31, -0.12, 0.14]}, "conductivity_mass_in_electron_masses": {"300 K": [0.3, 0.3, 0.3, 0.34], "600 K": [0.31, 0.31, 0.32, 0.35], "900 K": [0.33, 0.33, 0.33, 0.37]}, "seebeck_mass_in_electron_masses": {"300 K": [2.7, 2.7, 2.5, 1.2], "600 K": [1.9, 1.9, 1.8, 1.2], "900 K": [1.5, 1.5, 1.5, 1.1]}, "highest_power_factor_over_relaxation_time_1e10_W_per_m_K2_s": {"300 K": 48, "600 K": 75, "900 K": 97}, "doping_at_that_power_factor_per_cm3": {"300 K": 2e+20, "600 K": 3e+20, "900 K": 4e+20}, "seebeck_coefficient_at_that_power_factor_microvolt_per_K": {"300 K": -184, "600 K": -181, "900 K": -182}, "gap_of_these_bands_eV": 2.43}, "ground_state": {"method": "r²SCAN+rVV10", "program": "dft", "energy_above_hull_meV_per_atom": 20, "magnetic_order": "none"}, "notes_on_the_results": {"notes": ["The bands are r²SCAN's, corrected by a fit to HSE06's own levels at 36 k-points. Near the edges the fit misses a point that is left out of it by about 1 meV, on average.", "The bands have a gap of 2.43 eV, against a gap of 2.17 eV in r²SCAN with spin–orbit coupling.", "Within 0.3 eV of their bottom, the conduction bands have minima at the zone-boundary point k = (0.5, 0, 0.5) (one valley), at the zone-boundary point k = (1, 0, 0) (one valley, 0.03 eV higher) and at the zone-boundary point k = (0.5, 0.5, 0) (2 valleys, 0.04 eV higher). Here k is in the reciprocal axes of the conventional cell. Valleys with a barrier of under 15 meV between them count as one.", "The values without an axis are for grains of all orientations side by side. It can conduct under 5% as well in the plane of a and b as it does at best, so the coefficient there is of little use."]}, "run_times": {"this_property": ["r²SCAN single point, 2 runs (10 atoms): 12 s (32 k-points) and 24 s (160 k-points) on 4 vCPUs (AMD EPYC).", "r²SCAN single point with band energies, 2 runs (10 atoms, 32 k-points): 36 s (bands at 46 k-points) and 39 s (bands at 59 k-points) on 4 vCPUs (AMD EPYC).", "r²SCAN+SOC single point with band energies, 12 runs (10 atoms, 32 k-points): from 8 s (bands at 6 k-points) to 95 s (bands at 88 k-points) on 16 vCPUs, summing to 12 min.", "Gaussian-process model of a hybrid's correction to the bands, 3 runs: 4 to 5 s each on 4 vCPUs (AMD EPYC), summing to 14 s.", "HSE06+SOC single point with band energies, 3 runs (10 atoms, 3×3×3 k-mesh, light settings): from 2.2 min (bands at 9 k-points) to 3.6 min (bands at 12 k-points) on 32 vCPUs (Intel Xeon), summing to 9.2 min.", "BoltzTraP2, band interpolation and Boltzmann transport (10 atoms, 16 bands, 661 irreducible k-points): 22 s on 4 vCPUs (AMD EPYC).", "BoltzTraP2, band interpolation and search for valleys (10 atoms, 16 bands, 661 irreducible k-points): 14 s on 4 vCPUs (AMD EPYC).", "Together these used 8.3 vCPU-hours."]}}